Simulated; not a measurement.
{"step": "SiCl3N(CH3)2* → N(CH3)2* + SiCl3*", "face": "C54-TiSi₂(111)", "about": "Part of a network of reactions for the thermal atomic layer deposition of TiSi2 on itself. The slab was cut from the crystal at rev-vdW-DF2's lattice (a = 4.805, b = 8.267, c = 8.541 Å), and is 6.9 Å thick, with its lowest 42% of atoms held and Si outermost. In rev-vdW-DF2 it had the lowest surface energy of 26 endings of 9 low-index faces that aren't polar, each in its smallest cell, at chemical potentials midway between those of the film's equilibria with its two neighbouring solids. In rev-vdW-DF2's tests of this slab with Cl, CO and an adatom, a finer k-mesh than the energies' moved an energy of adsorption by up to 0.01 eV (1.1%), a wider cell (where the site was the same) by 0.006 eV (0.5%), and more held layers by 0.04 eV (3.5%), where the percentages are of those energies' mean size. The film is taken to be this form of the crystal, though it may grow in another, or be amorphous.", "method": "Plane-wave PAW DFT in our DFT code. rev-vdW-DF2 made the structures and vibrations, from starts that learned potentials proposed, and r²SCAN+rVV10, optB88-vdW and RPBE are single points on those structures. optB88-vdW is close kin to rev-vdW-DF2, so their agreement shows little, and RPBE has no dispersion, so it binds large fragments too weakly. A star marks what is adsorbed. Each fragment is alone in its cell on a clean face, where a film that grows is crowded and rough. Energies are electronic, with no zero-point energy unless they say so. The slab is Ti24Si48, with its lowest 30 atoms held, in a cell of 1.36 nm² by 25 Å, with a dipole correction. Its k-mesh is 2×2 shifted for structures and 3×3 for energies, which are extrapolated from a Gaussian smearing of 0.2 eV. Each energy had a search for lower electronic states. rev-vdW-DF2's also tested for a magnet, and the other methods have spin only where it found one. Wavenumbers are with the slab held still, so by the reduced mass the stretch of a bond to one of its atoms is too low, by up to about half where that atom is much the lighter. Reactants and products are each at their lowest found, and apart, from runs that aren't among those timed here. For a metal complex that any cycle doses, a whole silane, H2, O2, O3 and N2O, that is only among the forms in which it lands from the gas. Free molecules and solids were relaxed in rev-vdW-DF2 too, in cells and meshes of their own, and each method has one cutoff for them and the slab. Atoms count as bonded within 1.22 times the sum of their covalent radii plus 0.1 Å, and hollows of different stacking aren't told apart.", "search": "The learned potential PET-MAD began 18 scans and 40 guesses with the bonds half made, and refined the lowest, which it also tried at 24 other places. Another learned potential climbed from 32 copies of the lowest tops. DFT tried 2 of the lowest paths, and a lower one may exist. Moves between sites and conformers are taken to be faster than the step. One calculator jumped between all these structures, which is the likely cause of any warning on its trajectory's energy.", "known_errors": ["Against 15 barriers of small molecules on Ru, Rh, Ir and NiAl, derived from measurements (three are those of functionals that match molecular beams, one of them RPBE), the mean absolute error was 0.41 eV (46% of the mean size) in rev-vdW-DF2, 0.50 (55%) in r²SCAN+rVV10, 0.35 (39%) in optB88-vdW and 0.16 (18%) in RPBE. On average rev-vdW-DF2 put the 7 from the gas 0.56 eV (77%) too low, the 5 splittings on the surface 0.29 eV (31%) too low and the 3 recombinations 0.28 eV (22%) too high. In rev-vdW-DF2, 29 differences between them of over 0.2 eV (0.87 on average) were 58% off, and 86% had the right sign. So rev-vdW-DF2 missed our pass mark (0.2 eV and 25%, with differences under 50% off and 85% right in sign). RPBE met it. Trends between faces are barely tested. No measured case had a halogen, a precursor or a large ligand, or was on Mo or a silicide.", "A random 162 steps were searched again on PET-MAD alone, about three times as hard and from another seed. In rev-vdW-DF2 its top was over 0.1 eV lower (about 14% of a typical barrier) in 24, and that much higher in 11. Only 10 of the lower ones were converged saddles that lead to the products, and those were at most 0.5 eV lower.", "As a test of the program alone, VASP made r²SCAN+rVV10 single points on the same structures for 1099 steps of smaller fragments without spin. Its barriers differed from our DFT code's by a mean 0.004 eV (0.6% of their mean size), and by at most 0.03."], "outcome": "On the lowest proposed path DFT couldn't converge this step's saddle, so the barrier is only an estimate, which may be too high or too low. The top is no stationary point: DFT relaxed it with its reacting coordinates held where PET-MAD's path was highest, and with springs on any other bond within the adsorbate that was about to part. ", "reaction_energy_eV": {"rev-vdW-DF2": -0.54, "r²SCAN+rVV10": -0.44, "optB88-vdW": -0.42, "RPBE": -0.13, "range": "0.41 eV, 107% of their mean size (0.12 eV without RPBE)", "signs": "agree"}, "in_rev-vdW-DF2": {"apart": {"SiCl3N(CH3)2*": "no bond to the slab", "N(CH3)2*": "N to 1 Si and 1 Ti", "SiCl3*": "Si to 1 Si and 1 Ti"}, "at_the_top": {"bonds_to_the_slab_Å": {"N5–Si(s)": [1.97], "Si10–Si(s)": [2.39], "Cl12–Ti(s)": [2.89]}, "own_bonds_Å": {"C1–N5": 1.47, "N5–C6": 1.47, "N5–Si10": 2.04, "Si10–Cl11": 2.19, "Si10–Cl12": 2.16, "Si10–Cl13": 2.1}, "bader_charge_e": -0.83, "bader_charges_e": {"C1": 0.29, "N5": -1.4, "C6": 0.31, "Si10": 2.02, "Cl11": -0.72, "Cl12": -0.72, "Cl13": -0.72}, "work_function_eV": {"clean": 4.68, "with_it": 4.9}, "d_band_centre_of_the_bonded_atoms_when_clean_eV": 1.13, "largest_move_of_a_slab_atom_Å": 0.41, "wavenumbers_cm-1": "25 38 49 64 74 97 117 157 170 175 198 229 238 252 263 297 352 391 423 478 501 870 1017 1056 1111 1118 1198 1372 1399 1411 1421 1432 1439 2890 2901 2965 2973 3004 3036"}}, "notes": ["SiCl3N(CH3)2* is taken as it lands from the gas, with no full bond from its Si to the slab. A form with one may be much lower, and may be the one in which it lands on another face.", "In RPBE the reactant lies above the free molecule at this structure, so that method's rates here mean little."], "run_times": ["a search for a fragment's poses with the learned potential PET-MAD (85 atoms): 1,061 s on 16 vCPUs (AMD EPYC).", "a search for a step's saddles with the learned potential PET-MAD (85 atoms): 2,493 s on 16 vCPUs (AMD EPYC).", "rev-vdW-DF2 search for a saddle and its ends in our DFT code, with the learned potential PET-MAD choosing the steps (85 atoms): 6,415 s on 16 vCPUs (AMD EPYC).", "rev-vdW-DF2 relaxation of a slab in our DFT code (72 atoms): 25 s on 16 vCPUs (AMD EPYC).", "rev-vdW-DF2 single point on a slab in our DFT code, with a search for lower electronic states, 3 runs (72 to 85 atoms): 14 to 358 s each on 16 vCPUs (AMD EPYC).", "r²SCAN+rVV10 single point on a slab in our DFT code, with a search for lower electronic states, 2 runs (72 to 85 atoms): 85 to 180 s each on 16 vCPUs (AMD EPYC).", "optB88-vdW single point on a slab in our DFT code, with a search for lower electronic states, 2 runs (72 to 85 atoms): 27 to 73 s each on 16 vCPUs (AMD EPYC).", "RPBE single point on a slab in our DFT code, with a search for lower electronic states, 2 runs (72 to 85 atoms): 19 to 57 s each on 16 vCPUs (AMD EPYC).", "searches for saddles and their ends with a learned potential, and not DFT (85 atoms): 9 s on one shared H100.", "rev-vdW-DF2 force constants of an adsorbate by finite differences in our DFT code, 3 runs (85 atoms): 440 to 507 s each on 16 vCPUs (AMD EPYC)."]}